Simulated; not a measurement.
{"formula": "SrAg(CO3)2", "space_group": "C2/c", "property": "orbital make-up of the electronic states", "method": {"name": "r²SCAN, with Löwdin's projections of the states", "program": "our DFT code", "known_error": "In our tests on 61 crystals, our DFT code and VASP agreed within 0.05 eV on a centre and 1 point on a share nine times in ten, but another choice of orbitals often changes a share by 10 to 60% of itself, and typically moves a centre by 0.1 eV, or by 0.3 for an early metal's d and 0.7 for a metal's p."}, "notes": ["Our DFT code projects the states on free atoms' orbitals, made orthogonal by Löwdin's method, and our own script averages over energy, so counts and shares are approximate.", "A shell's centre is the mean energy of the middle 80% of its filled states, over all its element's atoms, and its marks are the means around their 10% and 90% points. Its count includes its share of the bonds, so a formally empty shell has one too.", "What a shell has below the lowest energy that is counted, as in the 2s bands of N, O and F, is left out, so its count can be short.", "Energies are from the valence-band top, and states are counted down to −12 eV. A shell may have gaps between its marks, so its centre is a mean and needn't be a level. Weight in a distant band can pull a mark far out, and the centre too.", "The shares of the highest filled and the lowest empty state are means over any states that are degenerate with them. Those within 0.3 eV can differ, since a flatter band nearby can outweigh that state.", "The rest of the states lies in shells that aren't named, such as most elements' outer s, or in no orbital, as between the atoms. Most metals' empty p shells aren't projected on, so their neighbours' counts and shares take in part of that weight.", "The empty d shell of Sr is projected on for the shares, and not for the counts.", "The d shell of Sr is wide enough to take in part of the neighbours' states, so its weight in the filled states can be too high.", "The remaining notes are on the crystal's structure and ground state.", "r²SCAN can choose the wrong magnetic order, or give one to a crystal that really has none."], "caution": "The crystal's structure or ground state is in some doubt; see the notes after the results.", "structure": {"cell": {"a": 7.885, "b": 10.71, "c": 6.929, "beta": 111.9}, "sites": [["Ag", "4e", 0, 0.1122, 0.25], ["Sr", "4e", 0, 0.5885, 0.25], ["C", "8f", 0.2487, 0.3484, 0.2832], ["O", "8f", 0.1243, 0.3987, 0.1281], ["O", "8f", 0.1477, 0.076, 0.5754], ["O", "8f", 0.2281, 0.2694, 0.7013]], "relaxed_in": "r²SCAN", "starting_structure": "a calculated one from the Alexandria database"}, "values": {"filled_shells": {"Ag 4d": {"electrons_per_atom": 9.6, "centre_eV": -2.43, "lower_mark_eV": -4.0, "upper_mark_eV": -1.0}, "C 2p": {"electrons_per_atom": 1.4, "centre_eV": -6.23, "lower_mark_eV": -6.8, "upper_mark_eV": -5.2}, "O 2p": {"electrons_per_atom": 4.8, "centre_eV": -3.43, "lower_mark_eV": -7.3, "upper_mark_eV": -0.8}}, "shares_within_0.3_eV_of_the_valence_band_top_percent": {"O 2p": 72, "Ag 4d": 23, "Sr 4d": 1, "the rest": 3}, "shares_within_0.3_eV_of_the_conduction_band_bottom_percent": {"O 2p": 61, "Ag 4d": 34, "C 2p": 1, "the rest": 5}, "shares_of_the_highest_filled_state_percent": {"O 2p": 75, "Ag 4d": 22, "Sr 4d": 1, "the rest": 2}, "shares_of_the_lowest_empty_state_percent": {"O 2p": 56, "Ag 4d": 37, "the rest": 7}}, "ground_state": {"method": "r²SCAN", "program": "our DFT code", "energy_above_hull_meV_per_atom": 69, "magnetic_order": "antiferromagnetic"}, "notes_on_the_results": {"notes": ["The remaining notes are on the crystal's structure and ground state.", "Started from a learned potential's guess instead, DFT relaxes the crystal into another form, with space group C2/c and 13.14 Å³ per atom, which is 36 meV per atom lower, and which the energy above the hull doesn't count.", "In r²SCAN, a gap as narrow as this crystal's is often half the real one, or less."]}, "run_times": {"this_property": ["Our DFT code, r²SCAN single point with density of states, 2 runs (20 atoms, 5×5×5 k-mesh, 9×9×9 k-mesh for the density of states, spin-polarised): 2.1 to 2.8 min each on 16 vCPUs (AMD EPYC).", "Of these, the runs added for the analysis of the shells (methods run: r²SCAN) used 45 vCPU-minutes.", "Of these, the runs added for the analysis of the band edges (methods run: r²SCAN) used 34 vCPU-minutes.", "A calculation may also rest on runs that weren't added for it."]}}